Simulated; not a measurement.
{"formula": "Ni3Pt5", "space_group": "P4/mmm", "property": "surface energy and work function", "of": {"face": "(1 0 4)", "termination": "Ni3Pt5, with Ni3Pt5 at 2.19 Å beneath it as cut"}, "method": {"name": "r²SCAN on a slab", "program": "dft", "known_error": "In our r²SCAN tests on four faces of Fe and Ni, work functions were 0.25 to 1.0 eV too low, and Fe's mean surface energy matched measurement; other magnets' are untested."}, "notes": ["The slab was started in the crystal's magnetic order, and no other was tried at the face.", "The surface stress is rough: in our test on one face of a metal, it went from 0.8 to 1.9 N/m with the mesh and the thickness.", "The moments are sizes, for each element's outermost atoms, however deep those lie. Each is within a sphere whose radius is about 0.4 of its atom's shortest bond, so a change in that bond at the face changes the value by that alone.", "The cut breaks 24.0 Ni–Pt (2.60 to 2.62 Å), 18.0 Pt–Pt (2.73 to 2.84 Å) and 6.0 Ni–Ni (2.73 Å) bonds per nm², for the two new faces together.", "The slab is bare and stoichiometric. A learned potential (PET-OMat) chose its cut and starting positions, from which r²SCAN relaxed it. A reconstruction may have been missed, and no other thickness was tried.", "The values leave out spin–orbit coupling.", "The remaining notes are on the crystal's structure and ground state.", "r²SCAN can give a metal moments that are too large, or that the real one lacks, and can choose the wrong order."], "structure": {"cell": {"a": 2.731, "c": 14.679}, "sites": [["Ni", "1a", 0, 0, 0], ["Ni", "2h", 0.5, 0.5, 0.3791], ["Pt", "1b", 0, 0, 0.5], ["Pt", "2g", 0, 0, 0.2606], ["Pt", "2h", 0.5, 0.5, 0.1187]], "relaxed_in": "r²SCAN", "starting_structure": "a calculated one from the Alexandria database", "slab": {"atoms": 40, "thickness_A": 11.0, "surface_cell": {"a": 2.73, "b": 18.3, "gamma": 90.0}}}, "values": {"surface_energy_J_per_m2": 1.75, "work_function_eV": 5.16, "tensile_surface_stress_averaged_over_directions_N_per_m": 3.0, "outer_atoms_move_out_from_slab_middle_A": {"Pt": -0.01, "Ni": -0.01}, "moment_within_spheres_of_topmost_atoms_μB": {"Pt": 0.22, "Ni": 1.17}, "their_moment_within_spheres_in_the_crystal_μB": {"Pt": 0.34, "Ni": 1.04}}, "ground_state": {"method": "r²SCAN", "program": "dft", "energy_above_hull_meV_per_atom": 1, "magnetic_order": "ferromagnetic"}, "run_times": {"this_property": ["The learned potential PET-OMat, first guess at the structure, which DFT may not use (8 atoms): 8 s on 4 vCPUs (AMD EPYC).", "The learned potential PET-OMat, screening and relaxations of candidate slabs, 3 runs (at most 96 atoms): from 22 s (1 face) to 2.6 min (15 faces) on 16 vCPUs (AMD EPYC), summing to 3.6 min.", "r²SCAN relaxation in a fixed cell, 4 runs (spin-polarised, cell with vacuum): from 17 s (8 atoms, 196 k-points, 4 steps) to 3.1 min (40 atoms, 28 k-points, 5 steps) on 16 vCPUs (AMD EPYC), summing to 8.6 min.", "r²SCAN single point, 6 runs (spin-polarised): from 23 s (8 atoms, 2,000 k-points) to 4.6 min (32 atoms, 80 k-points, cell with vacuum) on 16 vCPUs (AMD EPYC), summing to 11 min.", "r²SCAN single point (8 atoms, 400 k-points, spin-polarised, cell with vacuum): 51 s on 4 vCPUs (AMD EPYC).", "Together these used 6.2 vCPU-hours.", "These runs were for 4 cuts of its faces together."]}}